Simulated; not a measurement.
{"formula": "Ca4ZnGa3", "space_group": "Pmm2", "property": "plasma frequency and Fermi velocity", "method": {"name": "r²SCAN", "program": "The DFT code and BoltzTraP2 26.3.1", "known_error": "In our tests on 28 metals, its plasma frequencies missed the measured ones by 13% in the median and were mostly too high, most of all in the magnets Fe and FeSn, at 1.7 and 2.6 times the measured."}, "notes": ["BoltzTraP2 interpolated the bands from 448 irreducible k-points. The sums over the Fermi surface are at 300 K, without spin–orbit coupling. The plasma frequency is Drude's, unscreened. All electrons are taken to have one mean free path λ, which isn't calculated. Correlations that make electrons heavier are left out."], "structure": {"cell": {"a": 4.058, "b": 4.434, "c": 11.458}, "sites": [["Ca", "1a", 0, 0, 0], ["Ca", "1b", 0, 0.5, 0.2904], ["Ca", "1c", 0.5, 0, 0.4987], ["Ca", "1d", 0.5, 0.5, 0.7903], ["Zn", "1a", 0, 0, 0.7021], ["Ga", "1b", 0, 0.5, 0.5823], ["Ga", "1c", 0.5, 0, 0.213], ["Ga", "1d", 0.5, 0.5, 0.077]], "relaxed_in": "r²SCAN", "starting_structure": "a calculated one from the Alexandria database"}, "values": {"plasma_frequency_eV": 3.6, "rms_fermi_velocity_1e5_m_per_s": 5.08, "resistivity_times_mean_free_path_1e-16_ohm_m2": 21.2, "lowest_plasma_frequency_eV": 1.62, "highest_plasma_frequency_eV": 5.32, "resistivity_times_mean_free_path_along_best_axis_1e-16_ohm_m2": 11.3, "resistivity_times_mean_free_path_along_worst_axis_1e-16_ohm_m2": 71.0}, "ground_state": {"method": "r²SCAN", "program": "dft", "energy_above_hull_meV_per_atom": 18, "magnetic_order": "none"}, "notes_on_the_results": {"notes": ["The plasma frequency is 5.32 eV along a, 2.81 along b and 1.62 along c, with a root mean square of 3.60. On their own k-mesh, these sums have 0.50 states per eV and atom at the Fermi level.", "The resistivity times λ is 11.3 × 10⁻¹⁶ Ω m² along a, 25.7 along b and 71.0 along c, with a harmonic mean of 21.2."]}, "run_times": {"this_property": ["r²SCAN single point with band energies (8 atoms, 240 k-points, bands at 80 k-points): 48 s on 4 vCPUs (AMD EPYC).", "r²SCAN single point with band energies, 4 runs (8 atoms, 240 k-points): from 13 s (bands at 189 k-points) to 19 s (bands at 320 k-points) on 16 vCPUs (AMD EPYC), summing to 66 s.", "BoltzTraP2, band interpolation and Boltzmann transport, 3 runs (8 atoms, 6 bands): from 3 s (80 irreducible k-points) to 5 s (448 irreducible k-points) on 4 vCPUs (Intel Xeon), summing to 12 s.", "Together these used 22 vCPU-minutes."]}}